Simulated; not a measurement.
{"formula": "Mg7TiH16", "space_group": "Fm-3m", "property": "band gap", "method": {"name": "HSE06, without phonons or spin–orbit coupling", "program": "dft", "known_error": "In our tests HSE06 closed several narrow gaps, of up to 0.3 eV, and an optical one of 0.75 eV. A zero can also be false where the real crystal has a lower symmetry."}, "notes": ["The run keeps the crystal's symmetry, so it could miss a gap that needs orbitals or charges to order.", "The remaining notes are on the crystal's structure and ground state.", "r²SCAN can give a metal moments that are too large, or that the real one lacks, and can choose the wrong order."], "values": {"band_gap_eV": 0.0, "sizes_of_the_largest_moments_within_atomic_spheres_μB": {"Ti": 0.87}}, "structure": {"cell": {"a": 9.353}, "sites": [["Mg", "4a", 0, 0, 0], ["Mg", "24d", 0, 0.25, 0.25], ["Ti", "4b", 0.5, 0.5, 0.5], ["H", "32f", 0.1267, 0.1267, 0.1267], ["H", "32f", 0.3793, 0.3793, 0.3793]], "relaxed_in": "r²SCAN", "starting_structure": "a calculated one from the Materials Project"}, "ground_state": {"method": "r²SCAN", "program": "dft", "energy_above_hull_meV_per_atom": 82, "band_gap_eV": 0.0, "magnetic_order": "antiferromagnetic"}, "notes_on_the_results": {"notes": ["The valence and conduction bands overlap, by at least 0.23 eV."]}, "run_times": {"this_property": ["HSE06 single point with band energies (48 atoms, 32 k-points, bands at 4 k-points, spin-polarised): 5.8 min on 16 vCPUs (AMD EPYC).", "PBEsol+U single point, 6 runs (48 atoms, 8 k-points, spin-polarised): 9 to 12 s each on 4 vCPUs (AMD EPYC), summing to 62 s.", "PBEsol+U search for the lowest filling of the orbitals (48 atoms, 8 k-points, spin-polarised, light settings): 23 s on 4 vCPUs (AMD EPYC).", "HSE06 single point (48 atoms, 32 k-points, spin-polarised): 3.0 min on 16 vCPUs (AMD EPYC).", "Together these used 2.5 vCPU-hours."]}}